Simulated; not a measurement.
{"formula": "AgBi2InS5", "space_group": "Cmc2_1", "property": "Seebeck coefficient against doping and temperature", "of": {"carriers": "holes"}, "method": {"name": "Boltzmann equation at a constant relaxation time, on r²SCAN's bands with spin–orbit coupling", "program": "The DFT code and BoltzTraP2 26.3.1", "known_error": "In our tests on 18 doped crystals with gaps under 1 eV in r²SCAN, it missed 76 measured coefficients by 24 μV/K in the median, and nine in ten by under 100. Our checks add no k-points between the lines that a note describes, so a value can occasionally be off by several times what they show, above all where many bands cross near an edge, as in a supercell."}, "notes": ["Each mass is that of one parabolic band with as many holes and the same conductivity or Seebeck coefficient. Those are of the holes alone, and count the undoped crystal's own among them.", "While one sign of carrier conducts, the coefficient depends on how the relaxation time changes with energy, and not on its length. The second set of values has scattering in proportion to the density of states, which in doped crystals missed measurements by more, nearly always falling short, and sometimes had the wrong sign.", "The highest power factor is sought among the dopings of 10¹⁷ to 10²¹ per cm³ that give the coefficient the carriers' own sign, and leave the Fermi level within 0.5 eV of the gap.", "Doping only moves the Fermi level in the static crystal's bands, which is crude at 10²¹ per cm³. Phonon drag and polarons are left out, and whether the crystal can be so doped or so heated isn't calculated.", "The remaining notes are on the crystal's structure and ground state.", "r²SCAN puts Cu's and Ag's filled d levels too high, so such a compound's gap is typically 0.6 to 1.1 eV too narrow, and can close.", "With spin–orbit coupling a gap in r²SCAN is usually too narrow, so it needn't be nearer the real one than the gap without."], "caution": "Some of these results are doubtful; see the notes after them.", "structure": {"cell": {"a": 3.923, "b": 17.691, "c": 12.714}, "sites": [["Ag", "4a", 0, 0.0124, 0], ["Bi", "4a", 0, 0.347, 0.2778], ["Bi", "4a", 0, 0.4047, 0.7338], ["In", "4a", 0, 0.2937, 0.9828], ["S", "4a", 0, 0.0033, 0.6972], ["S", "4a", 0, 0.1453, 0.924], ["S", "4a", 0, 0.2064, 0.329], ["S", "4a", 0, 0.2192, 0.6136], ["S", "4a", 0, 0.4347, 0.9328]], "relaxed_in": "r²SCAN", "starting_structure": "a calculated one from the Alexandria database"}, "values": {"net_doping_per_cm3": [1e+18, 1e+19, 1e+20, 1e+21], "seebeck_coefficient_microvolt_per_K": {"300 K": [552, 356, 177, 51], "600 K": [650, 453, 260, 83], "900 K": [404, 490, 298, 106]}, "seebeck_coefficient_with_scattering_by_density_of_states_microvolt_per_K": {"300 K": [480, 284, 108, 57], "600 K": [594, 398, 211, 89], "900 K": [225, 454, 271, 107]}, "seebeck_coefficient_by_axis_microvolt_per_K": {"a": {"300 K": [559, 363, 185, 55], "600 K": [659, 462, 268, 88], "900 K": [443, 497, 304, 108]}, "b": {"300 K": [522, 325, 139, 8], "600 K": [599, 401, 206, 26], "900 K": [247, 436, 246, 66]}, "c": {"300 K": [525, 328, 142, -23], "600 K": [593, 396, 199, 1], "900 K": [null, 424, 240, 73]}}, "conductivity_over_relaxation_time_1e18_per_ohm_m_s": {"300 K": [0.024, 0.24, 2.2, 15], "600 K": [0.018, 0.18, 1.8, 14], "900 K": [0.023, 0.16, 1.5, 13]}, "conductivity_over_relaxation_time_by_axis_1e18_per_ohm_m_s": {"a": {"300 K": [0.058, 0.57, 5.3, 41], "600 K": [0.047, 0.47, 4.6, 39], "900 K": [0.06, 0.42, 4.1, 36]}, "b": {"300 K": [0.0079, 0.078, 0.64, 2.0], "600 K": [0.0043, 0.043, 0.38, 1.6], "900 K": [0.0046, 0.029, 0.26, 1.4]}, "c": {"300 K": [0.006, 0.059, 0.49, 1.3], "600 K": [0.0033, 0.032, 0.29, 1.1], "900 K": [0.0044, 0.021, 0.19, 0.94]}}, "undoped_seebeck_coefficient_microvolt_per_K": {"600 K": -215, "900 K": -112}, "undoped_seebeck_coefficient_with_scattering_by_density_of_states_microvolt_per_K": {"600 K": -523, "900 K": -278}, "undoped_seebeck_coefficient_by_axis_microvolt_per_K": {"a": {"600 K": -143, "900 K": -52}, "b": {"600 K": -289, "900 K": -295}, "c": {"600 K": -612, "900 K": -439}}, "undoped_conductivity_over_relaxation_time_1e18_per_ohm_m_s": {"600 K": 0.00045, "900 K": 0.018}, "undoped_conductivity_over_relaxation_time_by_axis_1e18_per_ohm_m_s": {"a": {"600 K": 0.0011, "900 K": 0.044}, "b": {"600 K": 0.00011, "900 K": 0.0044}, "c": {"600 K": 0.00017, "900 K": 0.0056}}, "undoped_carriers_of_each_sign_per_cm3": {"600 K": 9400000000000000.0, "900 K": 4.8e+17}, "fermi_level_below_the_valence_band_top_eV": {"300 K": [-0.1, -0.04, 0.03, 0.17], "600 K": [-0.27, -0.15, -0.02, 0.16], "900 K": [-0.44, -0.28, -0.09, 0.15]}, "conductivity_mass_in_electron_masses": {"300 K": [1.2, 1.2, 1.3, 1.9], "600 K": [1.5, 1.5, 1.6, 2.0], "900 K": [1.8, 1.8, 1.8, 2.2]}, "seebeck_mass_in_electron_masses": {"300 K": [1.6, 1.6, 1.7, 1.7], "600 K": [1.7, 1.7, 1.7, 1.5], "900 K": [1.6, 1.6, 1.5, 1.3]}, "highest_power_factor_over_relaxation_time_1e10_W_per_m_K2_s": {"300 K": 7.1, "600 K": 15, "900 K": 19}, "doping_at_that_power_factor_per_cm3": {"300 K": 2e+20, "600 K": 3e+20, "900 K": 4e+20}, "seebeck_coefficient_at_that_power_factor_microvolt_per_K": {"300 K": 132, "600 K": 169, "900 K": 179}, "gap_of_these_bands_eV": 0.97}, "ground_state": {"method": "r²SCAN", "program": "dft", "energy_above_hull_meV_per_atom": 46, "magnetic_order": "none"}, "notes_on_the_results": {"notes": ["The undoped crystal's own electrons and holes change the coefficient by 10 μV/K or more up to 10¹⁸ per cm³ at 900 K, and the second set's often at heavier doping and lower temperature too. Those values hang on the gap, and on giving electrons and holes the same relaxation time. r²SCAN usually makes a gap too narrow. HSE06 gives these bands a gap of 1.51 eV.", "The bands have a gap of 0.97 eV, against a gap of 1.31 eV without spin–orbit coupling.", "The sums count the calculated bands' states within 1.2 eV of the band edges, with BoltzTraP2's limit on the Fermi function's argument (fd._FD_XMAX) set to 60. For the second set, our script finds the mean squared velocity at each energy in bins of 0.005 meV, on up to eight randomly shifted k-meshes.", "BoltzTraP2 interpolated the bands from 245 k-points that symmetry leaves distinct, and misses further points near the edges by about 2 meV. The crystal's lattice planes lie up to 12.7 Å apart, so each k-point near a band edge was put on a line of 12 across the zone, at right angles to those planes. As a check, the sums were repeated with lines of half as many, and with a Fourier series that is smoother from one line to the next, each time with other random shifts. That changes the given tables of Seebeck coefficients and conductivities by 4% or less, with a coefficient's size taken as at least 86 μV/K and at most 500. Any that it changes by over 5%, or doesn't give, is null, as is an axis's coefficient wherever its conductivity is. So is any mass or power factor that rests on one, or itself changes by over 10%, or whose best doping isn't settled.", "The undoped values hang on the gap, and the coefficient above all on the assumption that electrons and holes have the same relaxation time. At 600 K they hold only for a perfect crystal, since a real one's defects can outnumber so few carriers. At 300 K so few carriers cross the gap that they aren't given.", "The values without an axis are for grains of all orientations side by side. It can conduct under 5% as well along b and along c as it does at best, so the coefficient there is of little use, and a few carriers of the other sign can set it."]}, "run_times": {"this_property": ["r²SCAN+SOC single point with band energies, 3 runs (18 atoms, 24 k-points): from 45 s (bands at 58 k-points) to 1.9 min (bands at 65 k-points) on 16 vCPUs, summing to 3.6 min.", "r²SCAN+SOC single point with band energies (18 atoms, 24 k-points, bands at 124 k-points): 2.1 min on 16 vCPUs (Intel Xeon).", "BoltzTraP2, band interpolation and Boltzmann transport, 3 runs (18 atoms, 28 bands): from 20 s (245 irreducible k-points) to 26 s (191 irreducible k-points) on 4 vCPUs (AMD EPYC), summing to 69 s.", "Together these used 96 vCPU-minutes."]}}